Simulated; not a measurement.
{"formula": "CaFe2O4", "space_group": "Pmmn", "property": "a calculation that gave no result", "of": {"calculation": "magnetocrystalline anisotropy", "settings": {"functional": "r2SCAN", "self-consistent": false}}, "method": {"name": "magnetocrystalline anisotropy, for the crystal as relaxed in r²SCAN+U (U = 2.5 eV on Fe)", "program": "dft"}, "notes": ["The remaining notes are on the crystal's structure and ground state.", "In our tests on oxides, the gap in r²SCAN with a U missed measured ones by 0.5 eV on average, and was about as often too wide as too narrow.", "r²SCAN+U can choose the wrong magnetic order, or give one to a crystal that really has none."], "caution": "The crystal's structure or ground state is in some doubt; see the notes after the results.", "structure": {"origin_choice": 2, "cell": {"a": 5.954, "b": 11.119, "c": 5.171}, "sites": [["Ca", "2a", 0.25, 0.25, 0.1423], ["Ca", "2b", 0.25, 0.75, 0.4688], ["Fe", "4c", 0, 0, 0], ["Fe", "4e", 0.25, 0.016, 0.5032], ["O", "4e", 0.25, 0.0984, 0.8409], ["O", "4e", 0.25, 0.5899, 0.1822], ["O", "8g", 0.0025, 0.6044, 0.6661]], "relaxed_in": "r²SCAN+U (U = 2.5 eV on Fe)", "starting_structure": "a calculated one from the Alexandria database"}, "ground_state": {"method": "r²SCAN+U", "program": "dft", "energy_above_hull_meV_per_atom": 46, "magnetic_order": "antiferromagnetic"}, "notes_on_the_results": {"notes": ["The anisotropy is not settled, since the spins' response to spin–orbit coupling comes out unstable. An unstable response may be the method's fault, or the calculated collinear order may be no minimum.", "The remaining notes are on the crystal's structure and ground state.", "The crystal lies 46 meV per atom above another structure of this formula, one from the Materials Project in space group Pnma."]}, "run_times": {"this_calculation": ["r²SCAN single point with force-theorem magnetic anisotropy, stopped by an error, 3 runs (28 atoms, 24 k-points, spin-polarised): 54 to 88 s each on 16 vCPUs (AMD EPYC), summing to 3.4 min."]}}